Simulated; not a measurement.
{"fragment": "Ti(CH2)(CH3)", "formula": "TiC2H5", "face": "TiSi(210)", "about": "Part of a network of reactions for the thermal atomic layer deposition of TiSi on itself. The slab was cut from the crystal at rev-vdW-DF2's lattice (a = 6.520, b = 3.632, c = 4.994 Å), and is 8.2 Å thick, with its lowest 56% of atoms held and Si outermost. In rev-vdW-DF2 it had the lowest surface energy of 38 endings of 9 low-index faces that aren't polar, each in its smallest cell, at chemical potentials midway between those of the film's equilibria with its two neighbouring solids. In rev-vdW-DF2's tests of this slab with Cl, CO and an adatom, a finer k-mesh than the energies' moved an energy of adsorption by up to 0.005 eV (0.3%), a wider cell (where the site was the same) by 0.006 eV (0.4%), and more held layers by 0.03 eV (1.6%), where the percentages are of those energies' mean size.", "method": "Plane-wave PAW DFT. rev-vdW-DF2 made the structures and vibrations, from starts that learned potentials proposed, and r²SCAN+rVV10, optB88-vdW and RPBE are single points on those structures. optB88-vdW is close kin to rev-vdW-DF2, so their agreement shows little, and RPBE has no dispersion, so it binds large fragments too weakly. A star marks what is adsorbed. Each fragment is alone in its cell on a clean face, where a film that grows is crowded and rough. Energies are electronic, with no zero-point energy unless they say so. The slab is Ti32Si32, with its lowest 36 atoms held, in a cell of 0.97 nm² by 25 Å, with a dipole correction. Its k-mesh is 2×2 shifted for structures and 3×3 shifted for energies, which are extrapolated from a Gaussian smearing of 0.2 eV. Each energy had a search for lower electronic states. rev-vdW-DF2's also tested for a magnet, and the other methods have spin only where it found one. Free molecules and solids were relaxed in rev-vdW-DF2 too, in cells and meshes of their own, and each method has one cutoff for them and the slab. Atoms count as bonded within 1.22 times the sum of their covalent radii plus 0.1 Å, and hollows of different stacking aren't told apart. Wavenumbers are with the slab held still, so by the reduced mass the stretch of a bond to one of its atoms is too low, by up to about half where that atom is much the lighter.", "search": "The learned potential PET-MAD relaxed 112 starts, which were made by docking it at random sites. It then tried 64 changes to the lowest. Another learned potential relaxed 144 more starts. DFT relaxed 5 of the proposed structures.", "known_errors": ["Against 9 binding energies of H, O and small molecules on Ru, Rh and Ir, derived from measurements, the mean absolute error was 0.33 eV (29% of the mean size) in rev-vdW-DF2, 0.49 (43%) in r²SCAN+rVV10, 0.33 (29%) in optB88-vdW and 0.29 (25%) in RPBE. In rev-vdW-DF2, all of them were too strong. RPBE's error is mostly that of NH₃ and two alkanes, which it binds too weakly or not at all. In rev-vdW-DF2, 7 differences between them of over 0.2 eV (0.61 on average) were 25% off, and 100% had the right sign. So rev-vdW-DF2 missed our pass mark (0.2 eV and 25%, with differences under 50% off and 85% right in sign). Trends between faces are barely tested. No measured case had a halogen, a precursor or a large ligand, or was on Mo or a compound.", "In all 26 whole reactions that were checked against tabulated enthalpies (of metal halides, carbonyls and RuO₄), all four methods put the way from the gaseous precursor to the film too far uphill, by a mean 1.6 to 1.9 eV a molecule (47% to 57% of the mean size). Their spread doesn't show this error, and how it's shared among the steps is unknown.", "A random 75 early fragments were searched again, about three times as hard and from another seed. In rev-vdW-DF2 that found a state over 0.1 eV lower (3% of a mean formation energy) in 6 of them, by at most 0.8 eV. The larger ones among them had had about 50 to 65 starts on PET-MAD, where later ones have 112."], "first_starts_that_became_something_else_on_PET-MAD": {"Ti(CH2)* + CH3*": 1}, "formation_energy_eV": {"reaction": "Ti(solid) + 2 CH4(g) → Ti(CH2)(CH3)* + 1.5 H2(g)", "rev-vdW-DF2": 0.99, "r²SCAN+rVV10": 1.06, "optB88-vdW": 1.03, "RPBE": 1.94, "range": "0.95 eV, 76% of their mean size (0.07 eV without RPBE)", "signs": "agree"}, "in_rev-vdW-DF2": {"bonded": "Ti to 2 Si and 3 Ti; C to 1 Si and 2 Ti; H to 1 Ti; C to 1 Ti", "bonds_to_the_slab_Å": {"Ti1–Si(s)": [2.43, 2.81], "Ti1–Ti(s)": [2.71, 2.89, 3.19], "C2–Si(s)": [2.04], "C2–Ti(s)": [2.33, 2.38], "H3–Ti(s)": [2.11], "C5–Ti(s)": [2.44]}, "own_bonds_Å": {"Ti1–C2": 2.21, "C2–H3": 1.16, "C2–H4": 1.1, "Ti1–C5": 2.1, "C5–H6": 1.11, "C5–H7": 1.12, "C5–H8": 1.11}, "bader_charge_e": -0.62, "bader_charges_e": {"Ti1": 1.17, "C2": -1.17, "H3": -0.11, "H4": 0.05, "C5": -0.55, "H6": 0.02, "H7": -0.03, "H8": -0.01}, "work_function_eV": {"clean": 4.59, "with_it": 3.71}, "d_band_centre_of_the_bonded_atoms_when_clean_eV": 1.03, "largest_move_of_a_slab_atom_Å": 0.37, "wavenumbers_cm-1": "105 133 157 222 258 261 295 355 399 422 519 529 558 720 817 1143 1332 1340 1354 2349 2787 2883 2916 2941", "poses_and_their_eV_above_it_on_the_structures_mesh": [["Ti to 2 Si and 3 Ti; C to 1 Si and 2 Ti; H to 1 Ti; C to 1 Ti", 0.0], ["Ti to 2 Si and 3 Ti; C to 1 Si and 2 Ti; H to 1 Ti; C to 1 Ti", 0.03], ["Ti to 2 Si and 3 Ti; C to 1 Ti (×2)", 0.28], ["Ti to 2 Si and 4 Ti; C to 1 Si and 2 Ti", 0.29], ["Ti to 1 Si and 3 Ti; C to 1 Si and 1 Ti; C to 1 Ti", 0.41]], "structure_Å": "Ti1 0.00 0.00 1.31; C2 0.65 2.11 1.12; H3 -0.43 2.16 1.55; H4 1.25 2.37 2.01; C5 0.98 -1.67 2.14; H6 1.39 -2.68 1.94; H7 0.08 -1.84 2.77; H8 1.75 -1.13 2.73; Si(s) -0.68 0.01 -1.02; Ti(s) 1.63 1.17 -0.77; Ti(s) 1.09 -1.89 -0.29; Ti(s) -1.14 2.42 -0.42; Si(s) -1.54 -1.99 0.05; Si(s) 0.99 3.80 0.03"}, "run_times": ["a search for a fragment's poses with the learned potential PET-MAD (72 atoms): 380 s on 16 vCPUs (Intel Xeon).", "relaxations with a learned potential, and not DFT (72 atoms): 19 s on one shared H100.", "rev-vdW-DF2 relaxation of a slab, 6 runs (64 to 72 atoms): 52 to 234 s each on 16 vCPUs (AMD EPYC, Intel Xeon).", "rev-vdW-DF2 single point on a slab, with a search for lower electronic states, 3 runs (64 to 72 atoms): 60 to 227 s each on 16 vCPUs (AMD EPYC, Intel Xeon).", "r²SCAN+rVV10 single point on a slab, with a search for lower electronic states, 2 runs (64 to 72 atoms): 114 to 346 s each on 16 vCPUs (AMD EPYC, Intel Xeon).", "optB88-vdW single point on a slab, with a search for lower electronic states, 2 runs (64 to 72 atoms): 38 to 72 s each on 16 vCPUs (AMD EPYC, Intel Xeon).", "RPBE single point on a slab, with a search for lower electronic states, 2 runs (64 to 72 atoms): 32 to 113 s each on 16 vCPUs (Intel Xeon).", "rev-vdW-DF2 force constants of an adsorbate by finite differences in the DFT code, 2 runs (72 atoms): 252 to 504 s each on 16 vCPUs (AMD EPYC, Intel Xeon)."]}